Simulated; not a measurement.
{"formula": "SrGeO3", "space_group": "Pm-3m", "property": "relaxed structure and ground state", "method": {"name": "optB88-vdW", "program": "VASP 6.6.1", "in_general": "The crystal is relaxed with density functional theory in VASP, a plane-wave PAW code, using optB88-vdW, a nonlocal van der Waals functional, with spin. DFT starts from a learned potential's guess (PET-MAD or PET-OMat) where that lies near the starting structure, and from the starting structure too where the guess goes far. A few collinear magnetic orders are tried wherever a moment survives, and the relaxation keeps the starting symmetry unless such an order lowers it. All this is at 0 K, for perfectly ordered crystals, without zero-point energy, spin–orbit coupling or a Hubbard U. VASP gives the energies, forces and stresses, and our own optimiser moves the atoms and the cell, with the stress corrected for the finite cutoff."}, "structure": {"cell": {"a": 3.839}, "sites": [["Sr", "1a", 0, 0, 0], ["Ge", "1b", 0.5, 0.5, 0.5], ["O", "3c", 0, 0.5, 0.5]], "relaxed_in": "optB88-vdW", "starting_structure": "a measured one from the Crystallography Open Database", "before_relaxation": {"space_group": "Pm-3m", "cell": {"a": 3.797}, "sites": [["Sr", "1a", 0, 0, 0], ["Ge", "1b", 0.5, 0.5, 0.5], ["O", "3c", 0, 0.5, 0.5]]}}, "values": {"volume_Å3_per_atom": 11.32, "density_g_per_cm3": 6.11, "formation_energy_eV_per_atom": -2.448, "band_gap_eV": 0.0, "magnetic_order": "none"}, "measured": ["Measured at 298 K: a = 3.797 Å (Nakatsuka et al., Journal of Mineralogical and Petrological Sciences 113, 280, 2018; COD 1551299). That crystal was made under high pressure. The relaxed volume is 3.4% larger."], "notes_on_the_results": {"notes": ["Relaxed SrGeO₃: space group Pm-3m, 5 atoms in the primitive cell, 11.32 Å³ per atom, 6.11 g/cm³", "Neighbours: Sr has 12 O at 2.71 Å [SrO₁₂ cuboctahedron]. Ge has 6 O at 1.92 Å [GeO₆ octahedron]. O has 2 Ge at 1.92 Å (180° apart) and 4 Sr at 2.71 Å. The shortest Sr–Ge distance is 3.33 Å, Sr–Sr 3.84 Å and Ge–Ge 3.84 Å.", "Formation energy: −2.448 eV per atom, from fcc Sr (space group Fm-3m), Ge (space group Fd-3m) and O₂ molecules.", "Magnetism: no moments survive from a start with parallel spins.", "Band gap (optB88-vdW): none, as the valence and conduction bands overlap, by at least 0.07 eV. The density of states at the Fermi level, averaged over about 0.1 eV, is under 0.02 per eV per atom."]}, "run_times": {"this_calculation": ["The learned potential PET-MAD, first guess at the structure, which DFT may not use (5 atoms): 11 s on 4 vCPUs (Intel Xeon).", "VASP, optB88-vdW single point, 2 runs (5 atoms): 15 s (5×5×5 k-mesh, spin-polarised, light settings) and 39 s (864 k-points) on 16 vCPUs.", "The learned potential PET-OMat, finite-difference Hessian to precondition DFT's relaxation (5 atoms): 9 s on 4 vCPUs (AMD EPYC).", "VASP, optB88-vdW relaxation (5 atoms, 500 k-points, 3 steps): 61 s on 16 vCPUs (Intel Xeon).", "VASP, optB88-vdW single point with band energies (5 atoms, 686 k-points, bands at 333 k-points): 57 s on 16 vCPUs (AMD EPYC).", "Together these used 47 vCPU-minutes."]}}